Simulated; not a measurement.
{"formula": "NaPd3H2", "space_group": "Cmmm", "property": "optical response and colour of a metal", "method": {"name": "r²SCAN", "program": "dft", "known_error": "In our tests on 21 metals, its reflectance near 633 nm missed the measured one by 4 percentage points in the median, but by 19 to 28 in copper, TiN and AuAl₂, and in an earlier test by 38 in VN."}, "notes": ["The spectrum is that of independent particles, without local fields or spin–orbit coupling. The free electrons' damping isn't calculated, but taken as 0.1 eV. The transitions between bands are smeared by 0.1 eV, and their lifetimes, which would smooth peaks and dips, are left out.", "A reflectance is a flat surface's at normal incidence, and the colour is that of its mirror reflection in daylight. They and ε are means over polarisations. The film is free-standing and has that mean ε, and the sunlight is AM1.5G. The sphere is far smaller than the wavelength, and a value for a range is a mean over photon energy.", "The lowest plasmon is taken as the first energy at which ε₁ rises through zero with an ε₂ under 2, or under 5 if that zero is sharp."], "structure": {"cell": {"a": 5.649, "b": 8.585, "c": 2.819}, "sites": [["Na", "2a", 0, 0, 0], ["Pd", "2b", 0.5, 0, 0], ["Pd", "4f", 0.25, 0.25, 0.5], ["H", "4i", 0, 0.2852, 0]], "relaxed_in": "r²SCAN", "starting_structure": "a calculated one from the Materials Project"}, "values": {"unscreened_plasma_energy_of_free_electrons_eV": 4.5, "least_unscreened_plasma_energy_over_polarisations_eV": 3.6, "polarisation_of_plasmon_and_onset": "along c", "lowest_plasmon_eV": null, "interband_onset_eV": null, "reflectance_percent": {"450 nm": 43, "550 nm": 50, "633 nm": 50, "650 nm": 49}, "permittivity_at_633_nm": {"ε1": -0.32, "ε2": 15}, "interband_ε2": {"0.5 eV": 12, "0.75 eV": 15, "1 eV": 16, "1.25 eV": 17, "1.5 eV": 16, "2 eV": 14, "3 eV": 8.5, "5 eV": 3.6}, "plasmonic_quality_−ε1/ε2_at_633_nm": 0.02, "colour_CIELAB": {"L*": 76, "a*": 0, "b*": 7, "C*": 7}, "sunlight_absorbed_by_an_opaque_piece_percent": 47, "daylight_through_a_10_nm_film_percent": 36, "width_of_hyperbolic_range_eV": 0.0, "absorption_of_a_small_sphere_in_water_um2_per_um3": {"400 to 700 nm": 24, "700 to 1350 nm": 7.6}, "mean_interband_ε2_from_800_to_2500_nm": 16}, "ground_state": {"method": "r²SCAN", "program": "dft", "energy_above_hull_meV_per_atom": 17, "magnetic_order": "none"}, "notes_on_the_results": {"notes": ["The free electrons' plasma energy is 4.50 eV (3.6 along a, 4.1 along b and 5.6 along c). The plasmon is given for light polarised along c, where the crystal conducts best. That polarisation's ε₁ first rises through zero at 3.69 eV, but with an ε₂ of 5.3 that is too damped to count as a plasmon. That polarisation has no plasmon up to 24 eV.", "Up to 8 eV, the mean ε₂ of the transitions between bands has a local peak of 17 at 1.3 eV. For light polarised along c, the ε₂ of the transitions between bands is already over 1 at 0.3 eV, the lowest energy that is looked at, so no onset is given.", "At 633 nm, by axis, ε is 5.3 + 15i along a, −0.89 + 15i along b and −5.4 + 14i along c. Depending on the polarisation, it reflects 44% along a, 50% along b and 57% along c, a contrast of 13 points.", "Between 0.5 and 5 eV, a small sphere of it in water absorbs with its most prominent peak at 4.59 eV, where its cross-section for each volume is 72 μm² per μm³ and ε is −0.27 + 4.2i. The sphere's plasmon needs ε₁ near −3.5 and a small ε₂.", "From 0.79 eV to 2.81 eV, ε₁ is negative for one polarisation and positive for another, and that is the widest of several such stretches. But to count as hyperbolic it has to be larger in size than ε₂ in both, and no such range is 0.05 eV wide. Within that stretch it comes nearest at 1.15 eV, where ε is 8.3 + 17i along a, 0.11 + 21i along b and −12 + 17i along c."]}, "run_times": {"this_property": ["r²SCAN single point with independent-particle optics (6 atoms, 864 k-points, 38 empty bands): 7.4 min on 4 vCPUs (AMD EPYC)."]}}